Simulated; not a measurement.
{"formula": "Mg14VZn", "space_group": "P-6m2", "property": "magnetic moments under pressure", "method": {"name": "r²SCAN, from cells of slightly less and more volume with the shape and atoms relaxed, at 0 K", "program": "dft", "known_error": "In our tests of r²SCAN on three strongly magnetic metals, the net moment's fall with pressure was within 12% of the measured one in two of them, but three times too small in YFe₂, and in 29 crystals whose d ln m/d ln V was 1 or more, another meta-GGA found no magnetic order in half, and typically differed by a factor of two in the rest."}, "notes": ["The remaining notes are on the crystal's structure and ground state.", "r²SCAN can give a metal moments that are too large, or that the real one lacks, and can choose the wrong order."], "caution": "The crystal's structure or ground state is in some doubt; see the notes after the results.", "structure": {"cell": {"a": 6.273, "c": 10.006}, "sites": [["Mg", "2g", 0, 0, 0.2487], ["Mg", "3j", 0.8322, 0.1678, 0], ["Mg", "3k", 0.8343, 0.1657, 0.5], ["Mg", "6n", 0.4954, 0.5046, 0.2512], ["V", "1c", "1/3", "2/3", 0], ["Zn", "1d", "1/3", "2/3", 0.5]], "relaxed_in": "r²SCAN", "starting_structure": "a calculated one from the Alexandria database"}, "values": {"log_moment_slope_with_log_volume": 0.26, "hydrostatic_bulk_modulus_GPa": 43.6}, "ground_state": {"method": "r²SCAN", "program": "dft", "energy_above_hull_meV_per_atom": 56, "magnetic_order": "antiferromagnetic"}, "notes_on_the_results": {"notes": ["With 2% less and more volume (steps of 0.02 in ln V), and the shape and atoms relaxed, in the same magnetic order, the pressure changes by +0.91 and −0.84 GPa, which is a bulk modulus of 43.6 GPa. Each 1% of volume changes a by 0.34% and c by 0.32%.", "The integral of the spin density's size, which is 0.31 μB per atom, changes by −0.53% when squeezed and by +0.53% when stretched, so d ln m/d ln V is 0.26.", "The remaining notes are on the crystal's structure and ground state.", "A non-collinear magnetic order, of which none was calculated, is likely to be lower.", "In its magnetic order, a distortion strains the crystal by up to 0.2% and shifts atoms by up to 0.02 Å, which is averaged out in the structure that is given."]}, "run_times": {"this_property": ["r²SCAN relaxation in a fixed cell, 6 runs (32 atoms, 135 k-points, spin-polarised): from 1.9 min (2 steps) to 4.2 min (3 steps) on 16 vCPUs (Intel Xeon), summing to 19 min."]}}